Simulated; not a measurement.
{"formula": "Ba2SiSe3S", "space_group": "P2_1/m", "property": "effective masses", "method": {"name": "r²SCAN+rVV10 without spin–orbit coupling or phonons, as the bare bands' conductivity masses, averaged over each edge's carriers at 300 K", "program": "The DFT code and BoltzTraP2 26.3.1", "known_error": "In our tests against HSE06 with spin–orbit coupling, r²SCAN's mean masses were 8% off for the electrons of 12 semiconductors and 13% off for the holes of nine, which were mostly too light."}, "notes": ["A carrier's mass is the harmonic mean over directions.", "The distance to the next band is the least at one k-point, among the states within 0.1 eV of the edge.", "Coordinates of k are in the reciprocal axes of the conventional cell.", "The remaining notes are on the crystal's structure and ground state.", "The gap in r²SCAN+rVV10 is typically 20 to 30% too narrow, by our tests."], "structure": {"cell": {"a": 6.8, "b": 7.019, "c": 9.12, "beta": 109.69}, "sites": [["Ba", "2e", 0.1975, 0.25, 0.4131], ["Ba", "2e", 0.2879, 0.25, 0.9593], ["Si", "2e", 0.6997, 0.25, 0.791], ["Se", "2e", 0.9063, 0.25, 0.6395], ["Se", "4f", 0.4849, 0.505, 0.7239], ["S", "2e", 0.8578, 0.25, 0.036]], "relaxed_in": "r²SCAN+rVV10", "starting_structure": "a calculated one, made by putting other elements into a structure from the Materials Project or the Crystallography Open Database and relaxing it with the learned potential PET-OMat"}, "values": {"electron_mass_mₑ": 0.87, "electron_masses_by_direction_mₑ": {"along b": 0.55, "along c": 0.77, "normal to the bc plane": 2.8}, "electron_density_of_states_mass_mₑ": 1.5, "effective_density_of_conduction_states_at_300_K_per_cm3": 4.6e+19, "conduction_bottom_at": "zone-boundary point k = (0.5, 0, 0)", "distance_to_the_next_conduction_band_eV": 0.15, "hole_mass_mₑ": 0.64, "hole_masses_by_direction_mₑ": {"along b": 0.23, "along c": 3.9, "normal to the bc plane": 29}, "hole_density_of_states_mass_mₑ": 2.2, "effective_density_of_valence_states_at_300_K_per_cm3": 8.2e+19, "valence_top_at": "Γ", "distance_to_the_next_valence_band_eV": 0.03}, "ground_state": {"method": "r²SCAN+rVV10", "program": "dft", "energy_above_hull_meV_per_atom": 27, "magnetic_order": "none"}, "run_times": {"this_property": ["r²SCAN+rVV10 single point with band energies, 6 runs (14 atoms, 24 k-points): from 14 s (bands at 48 k-points) to 32 s (bands at 320 k-points) on 16 vCPUs (AMD EPYC), summing to 2.2 min.", "r²SCAN+rVV10 single point with band energies (14 atoms, 24 k-points, bands at 1 k-point): 11 s on 4 vCPUs (AMD EPYC).", "BoltzTraP2, band interpolation and Boltzmann transport (14 atoms, 8 bands, 589 irreducible k-points): 28 s on 4 vCPUs (Intel Xeon).", "Together these used 39 vCPU-minutes."]}}